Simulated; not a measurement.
{"formula": "Sr2CoGe2O7", "space_group": "P-42_1m", "property": "surface energy and band edges", "of": {"face": "(1 0 1)", "termination": "O (out of GeO), with Sr at 0.38 Å, O at 1.24 Å, O at 1.34 Å, Ge (out of GeO) at 1.42 Å and O at 1.71 Å beneath it as cut"}, "method": {"name": "r²SCAN+U (U = 2.3 eV on Co) on a slab", "program": "dft", "known_error": "Magnets with a gap are untested, and on ten faces of other crystals ionisation energies were on average 0.8 eV too low in r²SCAN and 0.4 eV off in HSE06, and up to 1.7 and 1.1 too low. No slab in those tests had a U."}, "notes": ["The slab was started in the crystal's magnetic order, and no other was tried at the face.", "The moments are sizes, for each element's outermost atoms, however deep those lie. Each is within a sphere whose radius is about 0.4 of its atom's shortest bond, so a change in that bond at the face changes the value by that alone.", "The cut isn't flat, but goes round some atoms.", "The cut breaks 17.5 Sr–O (2.58 to 2.86 Å) and 2.5 Co–O (1.96 Å) bonds per nm², for the two new faces together.", "The slab is bare and stoichiometric. A learned potential (PET-OMat) chose its cut and starting positions, from which r²SCAN+U relaxed it, with its middle held. A reconstruction may have been missed.", "The remaining notes are on the crystal's structure and ground state.", "In our tests on oxides, the gap in r²SCAN with a U missed measured ones by 0.5 eV on average, and was about as often too wide as too narrow.", "r²SCAN+U can choose the wrong magnetic order, or give one to a crystal that really has none."], "caution": "Some of these results are doubtful; see the notes after them.", "structure": {"cell": {"a": 8.183, "c": 5.328}, "sites": [["Sr", "4e", 0.1653, 0.6653, 0.4933], ["Co", "2a", 0, 0, 0], ["Ge", "4e", 0.3574, 0.8574, 0.0496], ["O", "2c", 0, 0.5, 0.8181], ["O", "4e", 0.3616, 0.8616, 0.7263], ["O", "8f", 0.0815, 0.1798, 0.7909]], "relaxed_in": "r²SCAN+U (U = 2.3 eV on Co)", "starting_structure": "a measured one from the Crystallography Open Database", "slab": {"atoms": 120, "thickness_A": 22.3, "surface_cell": {"a": 8.18, "b": 9.76, "gamma": 90.0}}}, "values": {"surface_energy_J_per_m2": 0.91, "ionisation_energy_eV": 4.91, "electron_affinity_eV": 2.29, "gap_at_face_eV": 2.62, "tensile_surface_stress_averaged_over_directions_N_per_m": 0.2, "outer_atoms_move_out_from_slab_middle_A": {"O": -0.03}, "moment_within_spheres_of_topmost_atoms_μB": {"Co": 2.42}, "their_moment_within_spheres_in_the_crystal_μB": {"Co": 2.5}}, "ground_state": {"method": "r²SCAN+U", "program": "dft", "energy_above_hull_meV_per_atom": 0, "magnetic_order": "antiferromagnetic"}, "notes_on_the_results": {"notes": ["A calculation of the band edges in HSE06 failed.", "In the slab's middle, the orbitals that have a U started from the crystal's own filling. Near its faces they went on from a thinner slab's, which had started from that too. The free atoms were slightly shaken. Some or all of the outer Co ions ended in another filling than the crystal's. The outer ions' other fillings weren't searched, and one may lie lower."]}, "run_times": {"this_property": ["The learned potential PET-OMat, first guess at the structure, which DFT may not use (24 atoms): 11 s on 4 vCPUs (AMD EPYC).", "The learned potential PET-OMat, screening and relaxations of candidate slabs, 4 runs: from 3.7 min (at most 96 atoms, 1 face) to 8.9 min (at most 96 atoms, 9 faces) on 16 vCPUs, summing to 21 min.", "r²SCAN+U relaxation in a fixed cell, 12 runs (spin-polarised): from 40 s (24 atoms, 36 k-points, 5 steps) to 11 min (120 atoms, 4 k-points, cell with vacuum, 7 steps) on 16 vCPUs (AMD EPYC), summing to 56 min.", "r²SCAN+U single point, 15 runs (spin-polarised): from 25 s (24 atoms, 54 k-points) to 5.4 min (120 atoms, 9 k-points, cell with vacuum) on 16 vCPUs (AMD EPYC), summing to 30 min.", "r²SCAN+U single point, 2 runs (24 atoms, spin-polarised): 46 s (36 k-points) and 75 s (40 k-points) on 4 vCPUs (AMD EPYC).", "r²SCAN+U single point with band energies, 4 runs (spin-polarised, cell with vacuum): from 4.7 min (72 atoms, 8 k-points, bands at 22 k-points) to 14 min (144 atoms, 6 k-points, bands at 17 k-points) on 16 vCPUs (AMD EPYC), summing to 34 min.", "r²SCAN+U single point with band energies (24 atoms, 36 k-points, bands at 1 k-point, spin-polarised): 48 s on 4 vCPUs (AMD EPYC).", "HSE06 single point with band energies (24 atoms, 36 k-points, bands at 3 k-points, spin-polarised): 2.2 min on 16 vCPUs (AMD EPYC).", "HSE06 single point, with its SCF unconverged, 2 runs (72 atoms, 4 k-points, spin-polarised, cell with vacuum): 16 to 40 min each on 32 vCPUs (AMD EPYC).", "HSE06 single point, 2 runs (48 atoms, 6 k-points, spin-polarised, cell with vacuum): 2.2 to 2.6 h each on 16 vCPUs (AMD EPYC).", "HSE06 single point, out of memory (96 atoms, 4 k-points, spin-polarised, cell with vacuum): 2.2 min on 32 vCPUs (AMD EPYC).", "Together these used 146 vCPU-hours.", "These runs were for 4 cuts of its faces together."]}}